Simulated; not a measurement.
{"formula": "La2MnCuAs2O2", "space_group": "P-4m2", "property": "lattice thermal conductivity", "of": {"temperature_K": 300}, "method": {"name": "the phonons' Boltzmann equation with three-phonon, four-phonon and isotope scattering but none by electrons or spins, and wave-like tunnelling between branches, on forces from r²SCAN", "program": "The DFT code, phono3py 4.13 and FourPhonon 1.3, with our own scripts for the force constants", "known_error": "In our test on six metals, against the lattice's part in published calculations that have the electrons' scattering, three came within 15% and three were about 2 to 4 times too high, and four carbides and nitrides that we checked for their high values were 4 to 9 times too high."}, "notes": ["The crystal is taken as perfectly ordered, and any mixing of its elements on one kind of site, as in a solid solution, would usually lower the conductivity, and greatly if their masses differ widely.", "The conductivity is a mean over directions, for the perfect lattice as it is at 0 K, whether or not that survives to this temperature.", "The force constants were fitted to the forces in 140 randomly displaced supercells, without the long-range forces of Born charges, which need a gap.", "The forces are those of the ferromagnetic state that was calculated, at 0 K. Heat that the spins carry is left out, and so is their scattering of phonons. That scattering would lower the lattice's part, above all where the spins are disordered.", "In r²SCAN the crystal has no gap, or one of under 0.1 eV. Heat that electrons carry, which is most of a good metal's, is left out, and so is their scattering of phonons. In our test, InAs, InSb and black phosphorus, whose calculated gaps are under 0.1 eV, came within 13% of their measured conductivities. Cu, TiC and θ-TaN came within 15% of the lattice's part in published calculations that have that scattering, but W was 4 times as high. Al was about 2 to 3.5 times as high as published even without it. TiN, HfN, TaC and NbC, which were checked for their high values, were 4 to 9 times as high as published lattice parts.", "The strongest bonds set the cubic forces' share, which says little of a loosely held atom.", "The carriers' medians are weighted by the heat that each mode carries, and that of the free path needn't be the product of the other two. These medians follow whichever modes still carry the heat, so more scattering can raise them.", "The carriers' speed along a direction is only its part that way, and the figures that name no direction are of the mean.", "Branches are counted from the lowest at each wavevector.", "The phonons' mesh has 1,183 wavevectors, and a listed mode's share of the heat is that of all its equivalent wavevectors together. The modes nearest Γ also stand for the longer waves that the mesh misses, so their shares, and those of the lowest frequencies, depend on the mesh.", "Tunnelling between branches is in the conductivity, and is left out of the shares of the heat and of the medians.", "The grains' walls are taken to scatter every phonon. The values by axis within one grain include tunnelling.", "The heat capacity and the diffusivity too are the vibrations' alone.", "The supercells' electrons are smeared by 0.2 eV, which weakens any anomaly that comes from the Fermi surface.", "Wavevectors q are in the reciprocal axes of the conventional cell.", "The remaining notes are on the crystal's structure and ground state.", "r²SCAN can give a metal moments that are too large, or that the real one lacks, and can choose the wrong order."], "caution": "The crystal's structure or ground state is in some doubt; see the notes after the results.", "structure": {"cell": {"a": 4.099, "c": 8.883}, "sites": [["La", "2g", 0, 0.5, 0.3636], ["Mn", "1a", 0, 0, 0], ["Cu", "1b", 0.5, 0.5, 0], ["As", "2g", 0, 0.5, 0.8411], ["O", "1c", 0.5, 0.5, 0.5], ["O", "1d", 0, 0, 0.5]], "relaxed_in": "r²SCAN", "starting_structure": "a calculated one from the Open Quantum Materials Database"}, "values": {"conductivity_W_per_m_K": 6.1, "conductivity_by_axis_W_per_m_K": {"a": 7.8, "b": 7.8, "c": 2.6}, "isotopically_pure_conductivity_W_per_m_K": 6.1, "conductivity_in_100_nm_grains_W_per_m_K": 4.2, "conductivity_by_axis_within_one_100_nm_grain_W_per_m_K": {"a": 5.6, "b": 5.6, "c": 1.3}, "frequency_below_which_heat_is_carried_in_100_nm_grains_cm-1": {"50%": 77, "90%": 351}, "percent_of_heat_by_the_lowest_three_branches_in_100_nm_grains": 51, "lattice_thermal_diffusivity_mm2_per_s": 3.0, "isochoric_heat_capacity_MJ_per_m3_K": 2.02, "heat_carriers": {"median_free_path_nm": 24, "median_speed_km_per_s": 2.3, "median_lifetime_ps": 12, "percent_of_heat_capacity_that_carries_half_the_heat": 2.4}, "heat_carriers_along_the_best_direction": {"median_speed_km_per_s": 1.8, "median_lifetime_ps": 10, "percent_of_heat_capacity_that_carries_half_the_heat": 2.2}, "heat_carriers_along_the_worst_direction": {"median_speed_km_per_s": 1.9, "median_lifetime_ps": 37, "percent_of_heat_capacity_that_carries_half_the_heat": 0.18}, "frequency_below_which_heat_is_carried_cm-1": {"50%": 59, "90%": 334}, "percent_of_heat_by_frequency_cm-1": {"0 to 50": 42, "50 to 100": 35, "100 to 150": 6, "150 to 200": 2, "200 to 250": 0, "250 to 300": 1, "300 to 350": 6, "350 to 400": 5, "over 400": 3}, "percent_of_heat_by_branch": {"1": 16, "2": 22, "3": 26, "4": 5, "5": 5, "6": 4, "7 to 24": 22}, "modes_that_carry_the_most_heat": [{"branch": 3, "at": "q = (1/13, 0, 0)", "equivalent_wavevectors": 4, "frequency_cm-1": 30, "speed_km_per_s": 4.6, "lifetime_ps": 87, "percent_of_heat": 5.7}, {"branch": 3, "at": "q = (0, 0, 1/7)", "equivalent_wavevectors": 2, "frequency_cm-1": 20, "speed_km_per_s": 3.7, "lifetime_ps": 180, "percent_of_heat": 3.0}, {"branch": 3, "at": "q = (1/13, 0, 1/7)", "equivalent_wavevectors": 8, "frequency_cm-1": 37, "speed_km_per_s": 4.2, "lifetime_ps": 31, "percent_of_heat": 2.8}, {"branch": 2, "at": "q = (1/13, 1/13, 0)", "equivalent_wavevectors": 4, "frequency_cm-1": 26, "speed_km_per_s": 2.8, "lifetime_ps": 98, "percent_of_heat": 2.0}, {"branch": 1, "at": "q = (1/13, 0, 1/7)", "equivalent_wavevectors": 8, "frequency_cm-1": 18, "speed_km_per_s": 2.1, "lifetime_ps": 89, "percent_of_heat": 2.0}, {"branch": 2, "at": "q = (1/13, 0, 0)", "equivalent_wavevectors": 4, "frequency_cm-1": 18, "speed_km_per_s": 2.8, "lifetime_ps": 81, "percent_of_heat": 1.9}, {"branch": 2, "at": "q = (1/13, 1/13, 1/7)", "equivalent_wavevectors": 8, "frequency_cm-1": 29, "speed_km_per_s": 2.7, "lifetime_ps": 53, "percent_of_heat": 1.8}, {"branch": 3, "at": "q = (1/13, 1/13, 1/7)", "equivalent_wavevectors": 8, "frequency_cm-1": 46, "speed_km_per_s": 4.0, "lifetime_ps": 23, "percent_of_heat": 1.6}], "heat_capacity_weighted_anharmonic_linewidth_percent_of_frequency": 1.9, "cubic_forces_at_classical_thermal_displacements_percent_of_harmonic": 18, "four_phonon_percent_of_heat_carrying_phonons_scattering": 10, "tunnelling_percent_of_conductivity": 1}, "ground_state": {"method": "r²SCAN", "program": "dft", "energy_above_hull_meV_per_atom": 0, "magnetic_order": "ferromagnetic", "kind_of_order_is_decided_in_this_method": false}, "notes_on_the_results": {"notes": ["The conductivity would be 13% higher without four-phonon scattering, and 4% lower in the relaxation-time approximation.", "Our own correction for the longest sound waves, which phono3py's mesh samples poorly, gives 10% of the conductivity.", "By the fitted force constants, the lowest optical mode at Γ is 65 cm⁻¹, moving the atoms mostly perpendicular to c, with 42% of its kinetic energy on La, 24% on As and 21% on Cu; and the lowest mode of the waves that double the cell, at Z, is 41 cm⁻¹, moving the atoms mostly perpendicular to c, with 81% of its kinetic energy on La. A mode can be low because its atoms are heavy, so these shares needn't show which atom is held most loosely.", "A separate calculation of its harmonic spectrum, by frozen waves, found no imaginary mode at its own wavevectors.", "The remaining notes are on the crystal's structure and ground state.", "The magnetic order is undecided, since the lowest states are too close to rank with confidence."]}, "run_times": {"this_property": ["Drawing of randomly displaced supercells: 2 s on 4 vCPUs (AMD EPYC).", "r²SCAN single point, 144 runs (spin-polarised): from 24 s (24 atoms, 36 k-points) to 2.1 min (40 atoms, 4×4×4 k-mesh) on 16 vCPUs (AMD EPYC), summing to 1.9 h.", "phono3py and FourPhonon, phonon Boltzmann transport with three-phonon scattering and randomly sampled four-phonon processes, after a fit of force constants to given forces (8 atoms, 1,183 three-phonon q-points): 2.6 min on 16 vCPUs (AMD EPYC).", "Together these used 32 vCPU-hours."]}}